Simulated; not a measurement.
{"formula": "NbFe2Pd", "space_group": "P4/mmm", "property": "relaxed structure and formation energy", "method": {"name": "r²SCAN", "program": "dft", "known_error": "On magnetic metals in our tests, it missed measured formation enthalpies by 0.08 eV per atom and volumes by 2% on average. Its competing phases and elements may have used any of our builds. Put on one zero, their energies agreed within 0.13 meV per atom in nine of ten, but about one magnetic run in fifty ended in another state."}, "notes": ["A learned potential took the relaxation's first steps, and DFT finished it. No distortion of lower symmetry was looked for, except any that an order of spins or orbitals brings, so the crystal may be unstable against one.", "The hull is built from a list of measured and predicted phases of these elements, in the same method. Most of those were relaxed by a learned potential and then loosely by DFT, which in a few left the potential's cell as it was.", "In our tests the cohesive energies of 22 transition metals missed by 0.4 eV per atom on average, and a compound carries its elements' errors in proportion.", "The states at the Fermi level are averaged over about 0.1 eV.", "The formation energy is relative to bcc Nb, ferromagnetic bcc Fe and fcc Pd (ferromagnetic in r²SCAN, unlike the real metal; the moments lower that metal by about 10 meV per Pd atom).", "Our list of phases has no other structure of this formula, so none was compared.", "r²SCAN puts the magnetic metals Cr, Fe and Co too low in energy beside many of their compounds, so one that has been made can seem unstable, most of all where that element is among its competing phases. In our tests, the formation energies of CoSb, Co₂P, Zr₂Co, HfCo₂, FeGe, FeSi and Cr₃Si lay about 0.1 to 0.2 eV per atom above measured ones, but those of Pt's alloys with Cr or Fe (CrPt₃, FePt, FePt₃ and Fe₃Pt) lay about as far below.", "r²SCAN can give a metal moments that are too large, or that the real one lacks, and can choose the wrong order."], "structure": {"cell": {"a": 3.851, "c": 3.726}, "sites": [["Nb", "1a", 0, 0, 0], ["Fe", "2e", 0, 0.5, 0.5], ["Pd", "1c", 0.5, 0.5, 0]], "relaxed_in": "r²SCAN", "before_relaxation": {"source": "a calculated one from the Alexandria database", "space_group": "P4/mmm", "cell": {"a": 3.869, "c": 3.703}, "sites": [["Nb", "1a", 0, 0, 0], ["Fe", "2e", 0, 0.5, 0.5], ["Pd", "1c", 0.5, 0.5, 0]]}}, "values": {"formation_energy_eV_per_atom": 0.005, "energy_above_hull_meV_per_atom": 181, "cohesive_energy_eV_per_atom": 4.96, "band_gap_eV": 0.0, "states_at_fermi_level_per_eV_per_atom": 0.48, "unenhanced_sommerfeld_coefficient_mJ_per_K2_per_mol_of_atoms": 1.13, "density_g_per_cm3": 9.34, "volume_Å3_per_atom": 13.82, "magnetic_order": "ferrimagnetic", "kind_of_order_is_decided_in_this_method": true, "net_moment_μB_per_formula_unit": 2.87, "dimensions_of_bonding": 3, "is_polar": false, "nearest_neighbours_Å": {"Fe–Pd": 2.68, "Nb–Fe": 2.68}, "neighbours": {"Nb": "8 Fe at 2.68 Å and 4 Pd at 2.72 Å [cuboctahedron]", "Fe": "4 Nb at 2.68 Å, 4 Pd at 2.68 Å and 4 Fe at 2.72 Å [cuboctahedron]", "Pd": "8 Fe at 2.68 Å and 4 Nb at 2.72 Å [cuboctahedron]"}, "shortest_distances_of_other_pairs_Å": {"Nb–Nb": 3.73, "Pd–Pd": 3.73}, "lowest_mixture_of_other_formulas": [{"formula": "NbFe5", "space_group": "F-43m", "share_of_atoms": 0.554, "formation_energy_eV_per_atom": -0.019, "structure_is_from": "Alexandria"}, {"formula": "NbPd2", "space_group": "Immm", "share_of_atoms": 0.375, "formation_energy_eV_per_atom": -0.436, "structure_is_from": "the Materials Project"}, {"formula": "Nb6Fe7", "space_group": "R-3m", "share_of_atoms": 0.071, "formation_energy_eV_per_atom": -0.033, "structure_is_from": "the Materials Project"}], "energy_above_that_mixture_meV_per_atom": 181}, "run_times": {"relaxation_and_ground_state": ["The learned potential PET-OMat, first guess at the structure, which DFT may not use (4 atoms): 9 s on 4 vCPUs (Intel Xeon).", "r²SCAN single point, 3 runs (4 atoms, spin-polarised): from 12 s (150 k-points) to 43 s (768 k-points, light settings) on 4 vCPUs (Intel Xeon), summing to 84 s.", "r²SCAN relaxation (4 atoms, 686 k-points, spin-polarised, 6 steps): 21 s on 4 vCPUs (Intel Xeon).", "r²SCAN relaxation, 3 runs (spin-polarised): from 7 s (8 atoms, 384 k-points, 6 steps) to 21 s (4 atoms, 3,744 k-points, 6 steps) on 16 vCPUs, summing to 44 s.", "r²SCAN single point, 12 runs: from 11 s (4 atoms, 768 k-points, spin-polarised, light settings) to 57 s (8 atoms, 720 k-points, spin-polarised) on 4 vCPUs (Intel Xeon), summing to 6.1 min.", "r²SCAN single point (8 atoms, 384 k-points, spin-polarised, light settings): 19 s on 16 vCPUs (Intel Xeon).", "r²SCAN single point with band energies (4 atoms, 3,744 k-points, bands at 322 k-points, spin-polarised): 5 s on 16 vCPUs (AMD EPYC).", "Together these used 50 vCPU-minutes."]}}